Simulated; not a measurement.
{"formula": "CdSnP2", "space_group": "I-42d", "property": "relaxed structure and ground state", "method": {"name": "r²SCANh", "program": "dft", "in_general": "The crystal is relaxed with density functional theory in a plane-wave PAW code, using r²SCANh, a hybrid of r²SCAN with a tenth of exact exchange, with spin. DFT starts from a learned potential's guess (PET-MAD or PET-OMat) where that lies near the starting structure, and from the starting structure too where the guess goes far. A few collinear magnetic orders are tried wherever a moment survives, and the relaxation keeps the starting symmetry unless such an order lowers it. All this is at 0 K, for perfectly ordered crystals, without zero-point energy, spin–orbit coupling, a Hubbard U or long-range dispersion forces. Here r²SCAN relaxes each crystal first and searches its magnetic orders. r²SCANh then relaxes it again on a coarser k-mesh, and its energy is corrected to the usual mesh by the change that r²SCAN shows between the two. That leaves an error of about 2 meV per atom in an insulator, and up to 20 in a metal. Where both functionals give a crystal no moments and a gap of over 0.15 eV, and r²SCAN shows that the coarser mesh displaces its structure, that is corrected in the same way."}, "structure": {"cell": {"a": 5.922, "c": 11.564}, "sites": [["Cd", "4a", 0, 0, 0], ["Sn", "4b", 0, 0, 0.5], ["P", "8d", 0.2585, 0.25, 0.125]], "relaxed_in": "r²SCANh", "starting_structure": "a calculated one from the Materials Project", "before_relaxation": {"space_group": "I-42d", "cell": {"a": 5.931, "c": 11.618}, "sites": [["Cd", "4a", 0, 0, 0], ["Sn", "4b", 0, 0, 0.5], ["P", "8d", 0.2582, 0.25, 0.125]]}}, "values": {"volume_Å3_per_atom": 25.35, "density_g_per_cm3": 4.8, "formation_energy_eV_per_atom": -0.189, "band_gap_eV": 1.28, "least_direct_gap_eV": 1.28, "magnetic_order": "none"}, "notes_on_the_results": {"notes": ["Relaxed CdSnP₂: space group I-42d, 8 atoms in the primitive cell, 25.35 Å³ per atom, 4.80 g/cm³", "Neighbours: Cd has 4 P at 2.57 Å [CdP₄ tetrahedron]. Sn has 4 P at 2.52 Å [SnP₄ tetrahedron]. P has 2 Sn at 2.52 Å and 2 Cd at 2.57 Å.", "Formation energy: −0.189 eV per atom, from hcp Cd (space group P6_3/mmc), grey Sn (space group Fd-3m) and black P (space group Cmce; measured enthalpies usually start from red P or else from white P, which lies higher).", "Magnetism: no moments.", "r²SCAN had relaxed the crystal to 25.52 Å³ per atom.", "Band gap (r²SCANh): 1.28 eV, direct, at Γ. On this structure r²SCAN's gap is 0.83 eV, and direct."]}, "run_times": {"this_calculation": ["r²SCAN single point, 5 runs (8 atoms): from 5 s (75 k-points) to 19 s (75 k-points, spin-polarised) on 4 vCPUs (AMD EPYC), summing to 51 s.", "r²SCAN relaxation (8 atoms, 5×5×5 k-mesh, 4 steps): 35 s on 4 vCPUs (Intel Xeon).", "r²SCANh relaxation (8 atoms, 75 k-points, 4 steps): 1.7 min on 16 vCPUs (AMD EPYC).", "r²SCAN single point with band energies, 2 runs (8 atoms, 147 k-points): 8 s (bands at 3 k-points) and 19 s (bands at 70 k-points) on 4 vCPUs (AMD EPYC).", "r²SCANh single point (8 atoms, 75 k-points): 15 s on 16 vCPUs (AMD EPYC).", "Together these used 39 vCPU-minutes."]}}